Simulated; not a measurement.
{"formula": "La2CoMnO6", "space_group": "P2_1/c", "property": "lattice thermal conductivity", "of": {"temperature_K": 300}, "method": {"name": "the phonons' Boltzmann equation with three-phonon, four-phonon and isotope scattering but none by spins, and wave-like tunnelling between branches, on forces from r²SCAN+U", "program": "The DFT code, phono3py 4.13 and FourPhonon 1.3, with our own scripts for the force constants", "known_error": "In our test of r²SCAN near 300 K on 44 crystals that are bonded in three dimensions, it lay typically 13% above single crystals' measured values and 50% above polycrystals', and one in ten was off by a factor of 2. None of those was a metal or a magnet, or held hydrogen."}, "notes": ["The crystal is taken as perfectly ordered, and any mixing of its elements on one kind of site, as in a solid solution, would usually lower the conductivity, and greatly if their masses differ widely.", "The conductivity is a mean over directions, for the perfect lattice as it is at 0 K, whether or not that survives to this temperature.", "The force constants were fitted to the forces in 70 randomly displaced supercells, with Born charges found by perturbation theory with PBEsol+U, on the crystal as relaxed in that, with a U of 3.32 eV on Co and 3.9 eV on Mn.", "The forces are those of the ferromagnetic state that was calculated, at 0 K. Heat that the spins carry is left out, and so is their scattering of phonons. That scattering would lower the lattice's part, above all where the spins are disordered. In our test at 300 K, MnF₂, MnO and MnTe, and NiO and Fe₂O₃ with a U, came out at 0.7 to 1.4 times their measured conductivities, but Cr₂O₃ at 3.4 times.", "The strongest bonds set the cubic forces' share, which says little of a loosely held atom.", "The carriers' medians are weighted by the heat that each mode carries, and that of the free path needn't be the product of the other two. These medians follow whichever modes still carry the heat, so more scattering can raise them.", "Branches are counted from the lowest at each wavevector.", "The phonons' mesh has 405 wavevectors, and a listed mode's share of the heat is that of all its equivalent wavevectors together. The modes nearest Γ also stand for the longer waves that the mesh misses, so their shares, and those of the lowest frequencies, depend on the mesh.", "Tunnelling between branches is in the conductivity, and is left out of the shares of the heat and of the medians.", "The grains' walls are taken to scatter every phonon. The values by axis within one grain have the bulk crystal's tunnelling.", "The heat capacity and the diffusivity too are the vibrations' alone.", "Wavevectors q are in the reciprocal axes of the conventional cell.", "The remaining notes are on the crystal's structure and ground state.", "In our tests on oxides, the gap in r²SCAN with a U missed measured ones by 0.5 eV on average, and was about as often too wide as too narrow.", "r²SCAN+U can choose the wrong magnetic order, or give one to a crystal that really has none."], "structure": {"cell": {"a": 5.521, "b": 5.518, "c": 9.559, "beta": 125.54}, "sites": [["La", "4e", 0.2443, 0.0294, 0.7502], ["Co", "2a", 0, 0, 0], ["Mn", "2d", 0.5, 0, 0.5], ["O", "4e", 0.1948, 0.2133, 0.4629], ["O", "4e", 0.2508, 0.7299, 0.4617], ["O", "4e", 0.3298, 0.0107, 0.2595]], "relaxed_in": "r²SCAN+U (U = 2.3 eV on Co and 1.7 eV on Mn)", "starting_structure": "a calculated one from the Materials Project"}, "values": {"conductivity_W_per_m_K": 4.5, "conductivity_by_axis_W_per_m_K": {"a": 4.9, "b": 4.2, "c": 4.4}, "isotopically_pure_conductivity_W_per_m_K": 4.5, "conductivity_in_100_nm_grains_W_per_m_K": 3.1, "conductivity_by_axis_within_one_100_nm_grain_W_per_m_K": {"a": 3.2, "b": 3.0, "c": 3.0}, "frequency_below_which_heat_is_carried_in_100_nm_grains_cm-1": {"50%": 68, "90%": 268}, "percent_of_heat_by_the_lowest_three_branches_in_100_nm_grains": 60, "lattice_thermal_diffusivity_mm2_per_s": 1.6, "isochoric_heat_capacity_MJ_per_m3_K": 2.82, "heat_carriers": {"median_free_path_nm": 39, "median_speed_km_per_s": 3.0, "median_lifetime_ps": 12, "percent_of_heat_capacity_that_carries_half_the_heat": 0.45}, "frequency_below_which_heat_is_carried_cm-1": {"50%": 52, "90%": 223}, "percent_of_heat_by_frequency_cm-1": {"0 to 50": 34, "50 to 100": 45, "100 to 150": 5, "150 to 200": 4, "200 to 250": 5, "250 to 300": 2, "300 to 350": 1, "over 350": 5}, "percent_of_heat_by_branch": {"1": 25, "2": 27, "3": 21, "4": 1, "5": 4, "6": 2, "7 to 60": 20}, "modes_that_carry_the_most_heat": [{"branch": 3, "at": "q = (1/9, 0, −1/45)", "equivalent_wavevectors": 2, "frequency_cm-1": 50, "speed_km_per_s": 6.2, "lifetime_ps": 35, "percent_of_heat": 5.4}, {"branch": 3, "at": "q = (1/9, 0, −2/9)", "equivalent_wavevectors": 2, "frequency_cm-1": 51, "speed_km_per_s": 5.9, "lifetime_ps": 27, "percent_of_heat": 3.8}, {"branch": 2, "at": "q = (0, 1/9, 0)", "equivalent_wavevectors": 2, "frequency_cm-1": 24, "speed_km_per_s": 3.4, "lifetime_ps": 68, "percent_of_heat": 2.8}, {"branch": 3, "at": "q = (1/9, 1/9, −1/45)", "equivalent_wavevectors": 4, "frequency_cm-1": 62, "speed_km_per_s": 5.4, "lifetime_ps": 13, "percent_of_heat": 2.5}, {"branch": 3, "at": "q = (0, 0, 1/5)", "equivalent_wavevectors": 2, "frequency_cm-1": 52, "speed_km_per_s": 5.7, "lifetime_ps": 18, "percent_of_heat": 2.5}, {"branch": 1, "at": "q = (0, 0, 1/5)", "equivalent_wavevectors": 2, "frequency_cm-1": 28, "speed_km_per_s": 3.2, "lifetime_ps": 50, "percent_of_heat": 2.2}, {"branch": 3, "at": "q = (1/9, 1/9, −2/9)", "equivalent_wavevectors": 4, "frequency_cm-1": 63, "speed_km_per_s": 5.2, "lifetime_ps": 11, "percent_of_heat": 2.1}, {"branch": 2, "at": "q = (1/9, 1/9, −2/9)", "equivalent_wavevectors": 4, "frequency_cm-1": 36, "speed_km_per_s": 3.2, "lifetime_ps": 30, "percent_of_heat": 2.1}], "heat_capacity_weighted_anharmonic_linewidth_percent_of_frequency": 2.3, "cubic_forces_at_classical_thermal_displacements_percent_of_harmonic": 14, "four_phonon_percent_of_heat_carrying_phonons_scattering": 5, "tunnelling_percent_of_conductivity": 10}, "ground_state": {"method": "r²SCAN+U", "program": "dft", "energy_above_hull_meV_per_atom": 0, "magnetic_order": "ferromagnetic"}, "notes_on_the_results": {"notes": ["The conductivity would be 5% higher without four-phonon scattering, and 1% lower in the relaxation-time approximation.", "Our own correction for the longest sound waves, which phono3py's mesh samples poorly, gives 17% of the conductivity.", "Tunnelling isn't calculated again for the mean values without four-phonon scattering, with one isotope of each element and in grains, but is held at 0.45 W/(m K).", "By the fitted force constants, the lowest optical mode at Γ is 77 cm⁻¹, moving the atoms mostly along b, with 83% of its kinetic energy on La and 17% on O; and the lowest mode of the waves that double the cell, at q = (0, 0, 1/2), is 61 cm⁻¹, moving the atoms mostly along b, with 74% of its kinetic energy on La and 16% on O.", "A separate calculation of its harmonic spectrum, by frozen waves, found no imaginary mode at its own wavevectors."]}, "run_times": {"this_property": ["Drawing of randomly displaced supercells: 2 s on 4 vCPUs (AMD EPYC).", "r²SCAN+U single point, 74 runs (spin-polarised): from 60 s (60 atoms, 12 k-points) to 4.5 min (80 atoms, 2×2×2 k-mesh) on 16 vCPUs (AMD EPYC), summing to 2.7 h.", "PBEsol+U single point, 4 runs (20 atoms, spin-polarised): from 10 s (24 k-points, light settings) to 23 s (36 k-points) on 4 vCPUs (AMD EPYC), summing to 70 s.", "PBEsol+U single point (20 atoms, 200 k-points, spin-polarised): 27 s on 16 vCPUs (AMD EPYC).", "PBEsol+U search for the lowest filling of the orbitals, 2 runs (20 atoms, 12 k-points, spin-polarised, light settings): 12 to 94 s each on 4 vCPUs (AMD EPYC).", "PBEsol+U relaxation (20 atoms, 36 k-points, spin-polarised, 6 steps): 17 s on 16 vCPUs (AMD EPYC).", "PBEsol+U single point with band energies, 2 runs (20 atoms, 200 k-points, spin-polarised): 29 s (bands at 93 k-points) and 29 s (bands at 59 k-points) on 16 vCPUs (AMD EPYC).", "PBEsol+U DFPT permittivity and Born charges with their ground state (20 atoms, 96 k-points, 800-point k-mesh for the field's response in a reduced basis, spin-polarised): 13 min on 32 vCPUs (AMD EPYC).", "phono3py and FourPhonon, phonon Boltzmann transport with three-phonon scattering and randomly sampled four-phonon processes, after a fit of force constants to given forces (20 atoms, 405 three-phonon q-points): 7.4 min on 16 vCPUs (AMD EPYC).", "Together these used 52 vCPU-hours."]}}